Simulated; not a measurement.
{"formula": "CeYCu2O2Te2", "space_group": "P4mm", "property": "relaxed structure and formation energy", "method": {"name": "r²SCAN", "program": "dft", "known_error": "On compounds other than oxides and halides in our tests, it missed measured formation enthalpies by 0.06 eV per atom and volumes by 1.6% on average. Its competing phases and elements may have used any of our builds. Put on one zero, their energies agreed within 0.13 meV per atom in nine of ten, but about one magnetic run in fifty ended in another state."}, "notes": ["A learned potential took the relaxation's first steps, and DFT finished it. No distortion of lower symmetry was looked for, except any that an order of spins or orbitals brings, so the crystal may be unstable against one.", "The values with spin–orbit coupling rest on a further run, with no atom moved and the spins started along c. All the others leave it out.", "The hull is built from a list of measured and predicted phases of these elements, in the same method. Most of those were relaxed by a learned potential and then loosely by DFT, which in a few left the potential's cell as it was.", "In our tests the cohesive energies of 22 transition metals missed by 0.4 eV per atom on average, and a compound carries its elements' errors in proportion.", "A label such as Te1 counts that element's sites, in the structure's order.", "Our list of phases has no other structure of this formula, so none was compared.", "r²SCAN leaves the 4f electron of trivalent Ce at the Fermi level, which can make an insulator a metal. A partly filled 4f shell has several states in r²SCAN, and a calculation can end in one that is up to 0.1 eV per atom above the lowest.", "Its gap is called direct or indirect in the zone of the magnetic cell, which is twice as large as the crystal's primitive cell and folds its bands.", "Beside the open 4f shell of trivalent Ce, Eu or Yb, the gap in r²SCAN usually opens at the 4f levels, and was 4 to 8 times too narrow in our tests on five oxides.", "r²SCAN can choose the wrong magnetic order, or give one to a crystal that really has none.", "The moment on Ce is the spin alone, without the orbital moment, which opposes the spin and is usually larger."], "caution": "Some of these results are doubtful; see the notes after them.", "values": {"formation_energy_eV_per_atom": -2.012, "energy_above_hull_meV_per_atom": 37, "cohesive_energy_eV_per_atom": 5.27, "band_gap_eV": 0.67, "gap_is_direct": true, "least_direct_gap_eV": 0.67, "density_g_per_cm3": 6.91, "volume_Å3_per_atom": 19.33, "magnetic_order": "antiferromagnetic", "kind_of_order_is_decided_in_this_method": false, "net_moment_μB_per_formula_unit": 0.0, "formation_energy_with_spin_orbit_eV_per_atom": -2.006, "band_gap_with_spin_orbit_eV": 0.64, "dimensions_of_bonding": 3, "is_polar": true, "nearest_neighbours_Å": {"Y–O": 2.27, "Ce–O": 2.37, "Cu–Te": 2.64}, "neighbours": {"Ce": "4 O at 2.37 Å and 4 Te at 3.42 Å [CeO₄Te₄ square antiprism; 1 more Te at 4.12 Å]", "Y": "4 O at 2.27 Å and 4 Te at 3.44 Å [YO₄Te₄ square antiprism; 1 more Te at 4.10 Å]", "Cu": "4 Te (2 at 2.64 and 2 at 2.65 Å) and 4 Cu at 2.87 Å [CuTe₄ tetrahedron, angles 100 to 114°]", "O": "2 Y at 2.27 Å and 2 Ce at 2.37 Å", "Te1": "4 Cu at 2.65 Å and 4 Y at 3.44 Å", "Te2": "4 Cu at 2.64 Å and 4 Ce at 3.42 Å"}, "shortest_distances_of_other_pairs_Å": {"Ce–Y": 3.64}, "lowest_mixture_of_other_formulas": [{"formula": "Cu7Te4", "space_group": "P-3m1", "share_of_atoms": 0.344, "formation_energy_eV_per_atom": -0.081, "structure_is_from": "OQMD"}, {"formula": "Ce2O2Te", "space_group": "I4/mmm", "share_of_atoms": 0.312, "formation_energy_eV_per_atom": -3.214, "structure_is_from": "the Materials Project"}, {"formula": "Y2O2Te", "space_group": "I4/mmm", "share_of_atoms": 0.312, "formation_energy_eV_per_atom": -3.255, "structure_is_from": "the Materials Project"}, {"formula": "Cu", "share_of_atoms": 0.031}], "energy_above_that_mixture_meV_per_atom": 37}, "structure": {"cell": {"a": 4.062, "c": 9.373}, "sites": [["Ce", "1a", 0, 0, 0], ["Y", "1b", 0.5, 0.5, 0.2384], ["Cu", "2c", 0.5, 0, 0.6213], ["O", "2c", 0.5, 0, 0.1294], ["Te", "1a", 0, 0, 0.4399], ["Te", "1b", 0.5, 0.5, 0.8013]], "relaxed_in": "r²SCAN", "before_relaxation": {"source": "a calculated one from the Open Quantum Materials Database", "space_group": "P4mm", "cell": {"a": 4.08, "c": 9.406}, "sites": [["Ce", "1a", 0, 0, 0], ["Y", "1b", 0.5, 0.5, 0.2418], ["Cu", "2c", 0.5, 0, 0.6226], ["O", "2c", 0.5, 0, 0.1337], ["Te", "1a", 0, 0, 0.4431], ["Te", "1b", 0.5, 0.5, 0.8044]]}}, "notes_on_the_results": {"notes": ["A run with spin–orbit coupling can settle in several states, so it was started both afresh and from the saved density of a run without the coupling. The start from the density gives the values with the coupling, since it ended 68 meV per Ce atom below the fresh start, which had a gap of 0.62 eV. The run without the coupling on the same k-mesh was started from the saved density too, since a fresh one doesn't reliably find the ground state. These starts can't rule out a still lower state. Each run that read the density was on the DFT code, and its time includes a repeat of the run that saved it.", "Through its 4 O and 4 Te, Ce shares faces with 4 Ce, edges with 4 Y and 4 Cu, and corners with 4 Ce and 8 Cu. Through its 4 O and 4 Te, Y shares faces with 4 Y, edges with 4 Ce and 4 Cu, and corners with 4 Y and 8 Cu. Through its 4 Te, Cu shares edges with 2 Ce, 2 Y and 4 Cu, and corners with 4 Ce, 4 Y and 4 Cu (Cu–Te–Cu 100 to 101°).", "The formation energy is relative to fcc Ce, hcp Y (ferromagnetic in r²SCAN, unlike the real metal; the moments lower that metal by about 40 meV per Y atom), fcc Cu, O₂ molecules and trigonal Te.", "The magnetic order is undecided, since the states that were compared may fill their orbitals differently."]}, "run_times": {"relaxation_and_ground_state": ["The learned potential PET-MAD, first guess at the structure, which DFT may not use (8 atoms): 11 s on 4 vCPUs (Intel Xeon).", "r²SCAN single point, 10 runs (spin-polarised): from 40 s (16 atoms, 36 k-points, light settings) to 2.9 min (8 atoms, 256 k-points) on 4 vCPUs (Intel Xeon), summing to 11 min.", "r²SCAN single point, 3 runs (16 atoms, 120 k-points, spin-polarised): 48 s to 2.5 min each on 16 vCPUs, summing to 4.7 min.", "r²SCAN relaxation (8 atoms, 147 k-points, spin-polarised, 8 steps): 3.9 min on 4 vCPUs (Intel Xeon).", "r²SCAN relaxation, 3 runs (16 atoms, spin-polarised): from 3.8 min (64 k-points, 9 steps) to 12 min (120 k-points, 8 steps) on 16 vCPUs (Intel Xeon), summing to 22 min.", "r²SCAN single point (8 atoms, 72 k-points, light settings): 11 s on 4 vCPUs (Intel Xeon).", "r²SCAN single point with band energies, 2 runs (16 atoms, 120 k-points, spin-polarised): 47 s (bands at 8 k-points) and 2.4 min (bands at 91 k-points) on 16 vCPUs (Intel Xeon).", "r²SCAN single point with band energies, 3 runs (16 atoms, bands at 11 k-points, spin-polarised): from 2.3 min to 6.8 min (both of those: 40 k-points) on 4 vCPUs (Intel Xeon), summing to 15 min.", "r²SCAN+SOC single point with band energies (16 atoms, 40 k-points, bands at 11 k-points): 4.5 min on 16 vCPUs (Intel Xeon).", "r²SCAN+SOC single point with band energies (16 atoms, 40 k-points, bands at 11 k-points): 15 min on 4 vCPUs (Intel Xeon).", "Together these used 12 vCPU-hours."]}}